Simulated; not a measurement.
{"formula": "CaSO4", "space_group": "Cmcm", "property": "Raman spectrum", "method": {"name": "harmonic modes at Γ, from force constants, Born charges and Raman tensors by perturbation theory in r²SCAN, with Placzek's formula for a powder's areas at 532 nm and 300 K, off resonance", "program": "The DFT code, with our own scripts for the modes, their symmetries and their areas", "known_error": "In our tests on 40 insulators, half of 110 measured Raman lines were met within 1.4%, and nine in ten within 7%; the line of largest area was the one that is measured strongest in 8 of 10 crystals (whose spectra we took from memory), and no efficiency was set against a measured one."}, "notes": ["Strongest means of largest area. Widths aren't calculated, and a narrow line may stand taller.", "Only a few kinds of bond are examined in naming a mode's motion, so it may also stretch others.", "The remaining notes are on the crystal's structure and ground state.", "The gap in r²SCAN is typically 20 to 30% too narrow, by our tests."], "values": {"lines_allowed_by_symmetry": 18, "strongest_line_cm-1": 1010, "strongest_line_percent_of_area": 50, "strongest_line_efficiency_1e-9_per_cm_per_sr": 82, "total_efficiency_1e-9_per_cm_per_sr": 160, "lines": [{"frequency_cm-1": 61, "symmetry": "B1g", "area_percent_of_strongest": "<1", "kinetic_energy_and_motion": "O 49%, Ca 26%, S 25%; shifts SO₄ groups"}, {"frequency_cm-1": 126, "symmetry": "Ag", "area_percent_of_strongest": 2, "kinetic_energy_and_motion": "Ca 39%, O 39%, S 21%; shifts SO₄ groups"}, {"frequency_cm-1": 135, "symmetry": "B1g", "area_percent_of_strongest": 2, "kinetic_energy_and_motion": "O 64%, Ca 35%; turns SO₄ groups"}, {"frequency_cm-1": 153, "symmetry": "B3g", "area_percent_of_strongest": "<1", "kinetic_energy_and_motion": "O 50%, S 34%, Ca 16%; shifts SO₄ groups"}, {"frequency_cm-1": 166, "symmetry": "B2g", "area_percent_of_strongest": "<1", "kinetic_energy_and_motion": "O 100%; turns SO₄ groups"}, {"frequency_cm-1": 173, "symmetry": "B3g", "area_percent_of_strongest": 4, "kinetic_energy_and_motion": "O 80%, Ca 20%; turns SO₄ groups"}, {"frequency_cm-1": 224, "symmetry": "B1g", "area_percent_of_strongest": "<1", "kinetic_energy_and_motion": "O 54%, Ca 39%"}, {"frequency_cm-1": 238, "symmetry": "Ag", "area_percent_of_strongest": 2, "kinetic_energy_and_motion": "Ca 60%, O 29%"}, {"frequency_cm-1": 265, "symmetry": "B3g", "area_percent_of_strongest": 2, "kinetic_energy_and_motion": "Ca 62%, O 36%"}, {"frequency_cm-1": 408, "symmetry": "B2g", "area_percent_of_strongest": 8, "kinetic_energy_and_motion": "O 100%; bends SO₄ groups"}, {"frequency_cm-1": 488, "symmetry": "Ag", "area_percent_of_strongest": 23, "kinetic_energy_and_motion": "O 100%; bends SO₄ groups"}, {"frequency_cm-1": 598, "symmetry": "B1g", "area_percent_of_strongest": 6, "kinetic_energy_and_motion": "O 75%, S 25%; bends SO₄ groups"}, {"frequency_cm-1": 617, "symmetry": "B3g", "area_percent_of_strongest": 7, "kinetic_energy_and_motion": "O 78%, S 20%; bends SO₄ groups"}, {"frequency_cm-1": 666, "symmetry": "Ag", "area_percent_of_strongest": 7, "kinetic_energy_and_motion": "O 74%, S 26%; bends SO₄ groups"}, {"frequency_cm-1": 1010, "symmetry": "Ag", "area_percent_of_strongest": 100, "kinetic_energy_and_motion": "O 99%; stretches S–O symmetrically"}, {"frequency_cm-1": 1107, "symmetry": "B1g", "area_percent_of_strongest": 2, "kinetic_energy_and_motion": "O 58%, S 42%; stretches S–O antisymmetrically"}, {"frequency_cm-1": 1124, "symmetry": "Ag", "area_percent_of_strongest": 29, "kinetic_energy_and_motion": "O 57%, S 42%; stretches S–O antisymmetrically"}, {"frequency_cm-1": 1152, "symmetry": "B3g", "area_percent_of_strongest": 6, "kinetic_energy_and_motion": "O 56%, S 43%; stretches S–O antisymmetrically"}], "optical_modes_by_where_symmetry_allows_them": {"Raman": "6Ag + 5B1g + 2B2g + 5B3g", "infrared": "4B1u + 5B2u + 4B3u", "neither Raman nor infrared": "2Au"}, "mean_electronic_permittivity": 2.59}, "measured": ["Measured: electronic permittivity 2.5 (anhydrite, polycrystal, at optical frequencies).", "Measured: electronic permittivity 2.5 (anhydrite, polycrystal, optical frequencies)."], "structure": {"cell": {"a": 7.005, "b": 6.203, "c": 7.011}, "sites": [["Ca", "4c", 0, 0.1495, 0.25], ["S", "4c", 0, 0.6531, 0.25], ["O", "8f", 0, 0.2036, 0.5813], ["O", "8g", 0.1702, 0.512, 0.25]], "relaxed_in": "r²SCAN", "starting_structure": "a measured one from the Crystallography Open Database"}, "ground_state": {"method": "r²SCAN", "program": "dft", "energy_above_hull_meV_per_atom": 0, "magnetic_order": "none"}, "notes_on_the_results": {"notes": ["In the vibration at 1010 cm⁻¹, with the largest move of an atom taken as 0.1 Å, the first-order changes of length include +0.08 to +0.11 Å for S–O (1.48 Å long) and −0.08 to −0.01 Å for Ca–O (2.35 to 2.55 Å long, and changing most at 2.35).", "For the three strongest lines, the sites with at least 15% of the kinetic energy are: O2 (54%) and O1 (45%) in the Ag line at 1010 cm⁻¹; S (42%), O1 (35%) and O2 (22%) in the Ag line at 1124 cm⁻¹; O1 (51%) and O2 (49%) in the Ag line at 488 cm⁻¹. An element's sites are numbered in the structure's order.", "A separate calculation of its harmonic spectrum, by frozen waves, found no imaginary mode at its own wavevectors."]}, "run_times": {"this_property": ["r²SCAN DFPT Γ-point phonons, permittivity and Born charges with their ground state (12 atoms, 72 k-points, further k-points of its own for the field's response): 16 s on 16 vCPUs (AMD EPYC).", "r²SCAN DFPT Raman tensors and χ⁽²⁾ with their ground state (12 atoms, 48 k-points, further k-points of its own for the field's response): 21 s on 16 vCPUs (AMD EPYC).", "Together these used 9.9 vCPU-minutes."]}}